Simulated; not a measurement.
{"reaction": "HfH(NMe2)3 → Hf(NMe2)3 + H", "what": "Loss of H from tris(dimethylamido)hydridohafnium as a radical, in the gas", "ligands": {"NMe2": "dimethylamido"}, "about": "Each species is calculated as one uncharged molecule in vacuum, in its lowest form found, whatever its form in a real solid, liquid or vapour. Molecules are chosen to fill series, and some have never been made.", "series": ["Loss of H from MH(NMe2)3 as a radical, in the gas", "Loss of X from Hf(NMe2)3X as a radical, in the gas", "Loss of H from HfHZ3 as a radical, in the gas"], "method": {"program": "The DFT code, in Gaussian basis sets, with all electrons and scalar relativity (X2C).", "structures": "Shapes, conformers and spins were searched with the learned potential OrbMol-v2. The lowest few of each spin were then relaxed in PBE0-D3(BJ), which also gave the harmonic vibrations. That used x2c-TZVPPall on C and H, and the energies' basis on other atoms.", "energies": "Single points on those structures, each with a search for lower electronic states, in x2c-TZVPPall (quadruple zeta from K on) with added diffuse functions, and with no counterpoise correction. Open shells are unrestricted, and so is a singlet where that lowers it. Each species has the spin that is lowest in ωB97M-V, which is the main method. ωB97M(2) is a double hybrid. Its second-order term can fail badly for a partly filled d shell, above all in the first row.", "CCSD(T)": "On restricted Hartree–Fock orbitals, in x2c-TZVPPall, plus MP2's change on going to x2c-QZVPPall with added diffuse functions. Hf to Hg instead have cc-pwCVTZ-PP and cc-pwCVQZ-PP, with core potentials. The valence is correlated, with any shells just under it, and the rest is frozen. It isn't extrapolated to a complete basis.", "thermal_terms": "An ideal gas at 1 bar, of rigid rotors with PBE0-D3(BJ)'s unscaled harmonic vibrations. The entropy of modes under about 100 cm⁻¹ is damped by Grimme's formula. Only one conformer counts, so entropies and free energies of floppy molecules are rough. All the methods share these terms, and the spin–orbit shift.", "charges_and_bond_orders": "Intrinsic charges and spin populations come from the DFT code's own form of intrinsic atomic orbitals, and bond orders are Wiberg–Mayer indices in similar orbitals.", "spin_orbit_coupling": "Its shift is that of self-consistent two-component PBE0, in a triple-zeta basis with spin–orbit core potentials on heavy atoms. A light degenerate radical has its first-order lowering instead, and a free F, Cl or Br atom has its hydride's shift plus that lowering (an atom's from the DFT code's built-in PBE atom)."}, "check_against_measurements": "This reaction counts as unchecked, as the check had too few cases like it. On 30 measured transition metals' bond enthalpies (nearly all to F, Cl or methyl, and none of them to Zr or Hf), ωB97M-V is off by a mean of 18 kJ/mol (4.8%), and passes the marks that were set beforehand.", "check_of_the_search": "Of 139 random reactions that were searched again, with 2.5 times the effort and other random starts, 0 of 263 species and 2 of 32 saddles came out over 4 kJ/mol lower. The largest fall in a barrier was 41 kJ/mol (13%). The reaction enthalpies moved by a mean of 0.1 kJ/mol (0.04%). That leaves out 1 whose repeat hadn't ended.", "products_less_reactants": {"enthalpy_at_298_K_kJ_per_mol": {"ωB97M-V": 354.4, "PBE0-D3(BJ)": 332.0, "r²SCAN-D4": 334.7, "ωB97M(2)": 349.1, "CCSD(T)": 347.3}, "agreement": "The 5 values agree on its sign. They span 22 kJ/mol, or 6% of ωB97M-V's.", "its_parts_kJ_per_mol": {"ωB97M-V electronic energy": 365.1, "spin–orbit shift": 0.3, "PBE0-D3(BJ) zero-point energy": -16.6, "heating to 298 K": 5.5}, "PBE0-D3(BJ)_entropy_at_298_K_J_per_mol_K": 117, "ωB97M-V_Gibbs_energy_at_1_bar_kJ_per_mol": {"298 K": 319, "500 K": 295, "700 K": 271}, "D3(BJ)_dispersion's_part_of_PBE0's_value_kJ_per_mol": 4.3}, "the_broken_bond_in_PBE0-D3(BJ)": {"ligand": "H", "distances_Å": {"Hf–H": 1.872}, "bond_order": 0.78, "relaxed_force_constant_N_per_m": 151, "ligand's_intrinsic_charge_e": -0.39, "ligand's_Bader_charge_e": -0.61, "electronic_energy_to_part_the_unrelaxed_fragments_kJ_per_mol": 349, "their_relaxation_afterwards_kJ_per_mol": {"the rest": -6, "the ligand": 0}}, "ceilings_on_the_rate": {"method": "A rough ceiling, as no path was searched: the equilibrium constant, times the rate at which the two products would rejoin if every collision of hard spheres 5 Å across did so, and at most kT/h. A barrier to rejoining, a change of spin or the need to line up makes the real rate lower, perhaps by powers of ten. It's the forward rate alone, in the high-pressure limit, so a small molecule at a reactor's pressure can be far slower, and a surface far faster. The rates aren't checked against measurements, and an error of 10 kJ/mol changes one 8-fold at 300 °C. The methods share their entropies, whose error can be tenfold too, and isn't in the spread.", "200 °C": {"log10_of_the_rate_per_s": {"ωB97M-V": -22.4, "PBE0-D3(BJ)": -19.9, "r²SCAN-D4": -20.2, "ωB97M(2)": -21.8, "CCSD(T)": -21.6}, "spread_across_methods_in_powers_of_ten": 2.5, "in_ωB97M-V": {"set_by": "the products' parting", "ΔH_kJ_per_mol": 356, "log10_of_the_prefactor_of_exp(−ΔH/RT)_per_s": 16.9}}, "300 °C": {"log10_of_the_rate_per_s": {"ωB97M-V": -15.6, "PBE0-D3(BJ)": -13.5, "r²SCAN-D4": -13.8, "ωB97M(2)": -15.1, "CCSD(T)": -14.9}, "spread_across_methods_in_powers_of_ten": 2.0, "in_ωB97M-V": {"set_by": "the products' parting", "ΔH_kJ_per_mol": 356, "log10_of_the_prefactor_of_exp(−ΔH/RT)_per_s": 16.9}}, "400 °C": {"log10_of_the_rate_per_s": {"ωB97M-V": -10.8, "PBE0-D3(BJ)": -9.0, "r²SCAN-D4": -9.3, "ωB97M(2)": -10.4, "CCSD(T)": -10.2}, "spread_across_methods_in_powers_of_ten": 1.7, "in_ωB97M-V": {"set_by": "the products' parting", "ΔH_kJ_per_mol": 357, "log10_of_the_prefactor_of_exp(−ΔH/RT)_per_s": 16.9}}}, "species": [{"species": "HfH(NMe2)3", "name": "tris(dimethylamido)hydridohafnium", "formula": "C6H19HfN3", "spin": "singlet", "starts_relaxed": {"by the learned potential": 32, "by DFT, until clearly higher": 1}, "in_PBE0-D3(BJ)": {"bonds_to_the_centre": [{"ligand": "H", "count": 1, "distances_Å": {"Hf–H": 1.872}, "bond_order": 0.78, "relaxed_force_constant_N_per_m": 151, "ligand's_intrinsic_charge_e": -0.39}, {"ligand": "NMe2", "count": 3, "distances_Å": {"Hf–N": 2.015}, "bond_order": 1.02, "relaxed_force_constant_N_per_m": 317, "ligand's_intrinsic_charge_e": -0.29}], "angles_degrees": {"H–Hf–N": [107, 108], "N–Hf–N": [111, 112]}, "centre's_charge_e": {"intrinsic": 1.27, "Bader": 2.35}, "dipole_moment_D": 2.06, "highest_filled_level_eV": -6.21, "orbital_gap_eV": 5.93, "zero_point_energy_kJ_per_mol": 656.1, "entropy_at_298_K_J_per_mol_K": 531, "strongest_harmonic_infrared_bands_[cm⁻¹,km/mol]": [[561, 232], [981, 352], [1633, 328], [2972, 527], [3013, 228]], "atoms_Å": "Hf 0.000 0.000 0.000; H -0.229 1.854 0.106; C -0.241 -0.043 -2.903; N 0.678 -0.415 -1.851; C 1.890 -1.005 -2.351; H 0.199 0.689 -3.593; H -0.562 -0.912 -3.495; H -1.146 0.421 -2.488; H 2.434 -0.319 -3.015; H 2.555 -1.274 -1.528; H 1.687 -1.920 -2.926; C 2.643 0.070 1.224; N 1.340 -0.526 1.411; C 1.273 -1.369 2.574; H 3.426 -0.688 1.081; H 2.934 0.696 2.078; H 2.654 0.721 0.340; H 0.275 -1.800 2.680; H 1.499 -0.811 3.494; H 1.990 -2.200 2.515; C -2.663 -1.676 -0.461; N -1.797 -0.849 0.334; C -2.336 -0.572 1.646; H -3.644 -1.207 -0.619; H -2.843 -2.650 0.015; H -2.220 -1.865 -1.441; H -1.659 0.076 2.220; H -3.300 -0.049 1.592; H -2.484 -1.489 2.233"}}, {"species": "Hf(NMe2)3", "name": "tris(dimethylamido)hafnium", "formula": "C6H18HfN3", "spin": "doublet", "⟨S²⟩_in_ωB97M-V": 0.752, "starts_relaxed": {"by the learned potential": 32, "by DFT, until clearly higher": 1}, "in_PBE0-D3(BJ)": {"bonds_to_the_centre": [{"ligand": "NMe2", "count": 3, "distances_Å": {"Hf–N": 2.024}, "bond_order": 1.01, "relaxed_force_constant_N_per_m": 302, "ligand's_intrinsic_charge_e": -0.33}], "angles_degrees": {"N–Hf–N": [120]}, "centre's_charge_e": {"intrinsic": 0.98, "Bader": 1.86}, "centre's_intrinsic_spin_population": 1.04, "dipole_moment_D": 0.32, "highest_filled_level_eV": -4.0, "orbital_gap_eV": 3.04, "zero_point_energy_kJ_per_mol": 639.5, "entropy_at_298_K_J_per_mol_K": 534, "strongest_harmonic_infrared_bands_[cm⁻¹,km/mol]": [[984, 354], [1293, 151], [2971, 678], [3010, 225], [3069, 131]], "atoms_Å": "Hf 0.000 0.000 0.000; C 2.575 1.302 -0.858; N 1.780 0.101 -0.957; C 2.414 -0.897 -1.779; H 2.723 1.781 -1.837; H 3.569 1.097 -0.437; H 2.100 2.036 -0.198; H 3.382 -1.215 -1.366; H 2.600 -0.523 -2.796; H 1.783 -1.784 -1.875; C -2.120 1.656 1.350; N -0.992 1.705 0.450; C -0.739 3.041 -0.024; H -1.969 2.306 2.224; H -3.052 1.972 0.860; H -2.275 0.643 1.735; H 0.094 3.054 -0.732; H -1.612 3.456 -0.546; H -0.493 3.728 0.798; C -0.179 -3.003 0.102; N -0.945 -1.782 0.170; C -2.350 -2.036 0.350; H 0.892 -2.793 0.006; H -0.301 -3.609 1.011; H -0.474 -3.627 -0.754; H -2.553 -2.567 1.292; H -2.920 -1.104 0.363; H -2.756 -2.652 -0.465"}}, {"species": "H", "name": "hydrogen atom", "formula": "H", "smiles": "[H]", "spin": "doublet", "⟨S²⟩_in_ωB97M-V": 0.75}], "run_times": ["search over shapes, conformers and spins, with the learned potential OrbMol-v2, 2 runs (28 to 29 atoms): 228 to 256 s each on 4 vCPUs (AMD EPYC).", "PBE0-D3(BJ) relaxations and vibrations, in the DFT code, 2 runs (28 to 29 atoms): 204 to 367 s each on 16 vCPUs (AMD EPYC).", "single points in four functionals, with PBE0's charges and bond orders, in the DFT code, 2 runs (28 to 29 atoms): 120 to 234 s each on 16 vCPUs (AMD EPYC).", "PBE0-D3(BJ) relaxations and vibrations, in the DFT code (1 atoms): 4 s on 4 vCPUs (Intel Xeon).", "single points in four functionals, with PBE0's charges and bond orders, in the DFT code (1 atoms): 7 s on 4 vCPUs (Intel Xeon).", "PBE0 single points without and with spin–orbit coupling, in the DFT code, 2 runs (28 to 29 atoms): 20 to 122 s each on 8 vCPUs (AMD EPYC).", "CCSD(T) in a triple-zeta basis, and MP2 in a quadruple-zeta one, in the DFT code (29 atoms): 48 s on one H200.", "CCSD(T) in a triple-zeta basis, and MP2 in a quadruple-zeta one, in the DFT code (28 atoms): 174 s on one H100.", "PBE0 single points without and with spin–orbit coupling, in the DFT code (1 atoms): 3 s on 4 vCPUs (AMD EPYC).", "CCSD(T) in a triple-zeta basis, and MP2 in a quadruple-zeta one, in the DFT code (1 atoms): 2 s on 4 vCPUs (AMD EPYC).", "PBE0-D3(BJ) single points of the two unrelaxed fragments, in the DFT code (28 atoms): 42 s on 8 vCPUs (AMD EPYC)."]}